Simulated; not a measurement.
{"formula": "CoPt3", "space_group": "Pm-3m", "property": "the elastic constants, and the bulk, shear and Young's moduli", "method": {"name": "small strains, starting from the crystal as relaxed in RPBE", "program": "our DFT code", "run_in": "RPBE", "as_run": ["Our DFT code strained the relaxed crystal, in RPBE."], "in_general": "The cell is strained slightly along each independent direction, its atoms are relaxed, and the elastic constants are read from the stresses, in the ground state's own method and magnetic order. The moduli are Hill's means for a dense polycrystal at 0 K. They say how a perfect crystal gives at first, and nothing of when it yields or breaks. Our DFT code, VASP or ABINIT gives the forces and stresses, and our own scripts fit the constants to them. Outside our DFT code they also relax the atoms, and they correct VASP's stress for its cutoff."}, "notes": ["Our DFT code strained the relaxed crystal, in RPBE."], "structure": {"cell": {"a": 3.912}, "sites": [["Co", "1a", 0, 0, 0], ["Pt", "3c", 0, 0.5, 0.5]], "relaxed_in": "RPBE", "starting_structure": "a measured one from the Crystallography Open Database"}, "values": {"bulk_modulus_in_GPa": 213, "shear_modulus_in_GPa": 85, "Young's_modulus_in_GPa": 225}, "notes_on_the_results": {"notes": ["Elastic constants in GPa (atoms relaxed under strains of about 2%, averaged over magnetic domains): C₁₁ = 299, C₁₂ = 171, C₄₄ = 103.", "A polycrystal, by Hill's mean: bulk modulus 213 GPa, shear modulus 85.0 GPa, Young's modulus 225 GPa, Poisson's ratio 0.32."]}, "run_times": {"this_calculation": ["Our DFT code, RPBE relaxation in a fixed cell for the elastic constants, 5 runs (8 atoms, 2,601 k-points, spin-polarised, 1 step): 36 to 96 s each on 16 vCPUs, summing to 5.5 min."]}}